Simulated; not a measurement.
{"material": "amorphous Si₇₀B₃₀ oxynitride with 43% N", "nominal_atomic_percent": {"B": 11.89, "N": 25.95, "O": 34.4, "Si": 27.75}, "how_its_cells_were_made": "The learned potential PET-MAD-S 1.6 cooled 6 melts of about 100 atoms (starting temperature 3900 to 4400 K) at 110 to 120 K/ps, with its pressure corrected to DFT's, to 45% of their starting temperature, and then to 300 K in a few ps. VASP, in r²SCAN+rVV10 without spin, then relaxed each glass's atoms and volume at 0 K. Springs kept the hot anions from pairing. So fast a quench leaves more disorder than a real glass has, and the composition may really crystallise or unmix.", "cell": "Number 4 of 6. One cell's values scatter about the glass's.", "atoms_in_the_cell": {"B": 12, "N": 26, "O": 35, "Si": 28}, "structure": {"method": "A learned potential's quench, last relaxed in r²SCAN+rVV10 by our DFT code.", "cubic_cell_side_angstrom": 10.618, "positions_angstrom": {"B": [[9.28, 1.31, 0.89], [6.24, 2.2, 0.28], [9.23, 1.72, 2.68], [8.48, 6.92, 7.36], [7.03, 9.61, 4.57], [2.65, 8.3, 0.28], [8.21, 3.0, 4.27], [9.37, 9.64, 5.6], [2.2, 0.59, 2.34], [10.19, 6.07, 5.72], [2.97, 4.47, 4.24], [5.08, 10.52, 5.83]], "N": [[5.47, 3.09, 4.52], [2.26, 9.86, 2.98], [7.51, 9.07, 3.25], [7.88, 9.6, 5.71], [4.26, 7.85, 6.08], [8.0, 9.73, 8.51], [5.9, 1.97, 1.72], [8.58, 6.16, 2.71], [7.1, 7.44, 7.2], [6.28, 6.63, 4.47], [10.18, 9.4, 6.75], [3.78, 1.4, 9.0], [9.18, 2.59, 1.53], [4.97, 9.84, 1.99], [5.4, 10.05, 7.25], [1.49, 1.72, 9.96], [10.03, 9.93, 4.34], [2.17, 7.37, 9.9], [9.2, 0.42, 2.05], [9.33, 0.8, 10.15], [2.43, 9.65, 10.41], [2.29, 9.4, 7.64], [3.13, 1.1, 1.32], [4.19, 1.0, 6.04], [8.79, 6.09, 6.21], [7.62, 3.79, 3.18]], "O": [[6.26, 4.93, 6.53], [4.11, 7.79, 3.54], [6.3, 7.45, 1.77], [0.33, 0.99, 7.78], [2.85, 3.28, 4.97], [0.63, 5.51, 6.45], [1.14, 1.22, 2.99], [4.39, 7.98, 8.73], [4.02, 1.24, 3.53], [2.0, 3.56, 7.98], [2.87, 5.87, 7.95], [0.42, 5.41, 9.05], [10.33, 4.29, 2.96], [6.65, 1.18, 10.05], [3.25, 7.86, 1.35], [7.87, 3.08, 5.6], [10.5, 6.75, 4.56], [3.43, 3.69, 10.35], [5.13, 4.48, 1.9], [4.62, 5.85, 10.16], [6.03, 3.44, 10.35], [1.01, 4.2, 0.66], [3.71, 5.49, 4.74], [2.41, 4.48, 2.99], [9.14, 4.94, 0.48], [5.84, 2.46, 7.29], [10.03, 3.15, 9.26], [5.75, 10.12, 4.71], [0.8, 6.38, 2.13], [7.36, 9.59, 0.53], [9.12, 2.01, 4.0], [9.98, 8.37, 2.28], [1.54, 0.29, 5.51], [9.34, 7.35, 8.3], [0.1, 9.19, 9.31]], "Si": [[3.94, 8.74, 7.35], [6.46, 9.08, 1.76], [1.0, 10.36, 6.93], [4.81, 1.22, 7.65], [9.53, 8.95, 8.27], [4.52, 6.91, 4.79], [6.33, 3.4, 6.0], [10.57, 1.62, 9.24], [6.0, 3.39, 2.85], [10.11, 6.88, 2.95], [7.06, 6.23, 5.95], [1.02, 10.52, 4.03], [10.4, 4.44, 10.19], [3.6, 8.88, 2.56], [2.76, 0.65, 10.35], [8.92, 4.33, 2.05], [9.18, 9.61, 2.89], [1.42, 5.11, 7.82], [7.01, 9.16, 7.22], [3.56, 6.65, 9.21], [4.79, 4.4, 0.27], [7.82, 0.02, 9.95], [1.06, 4.78, 2.18], [2.66, 2.78, 9.24], [4.63, 0.9, 2.08], [4.03, 2.19, 4.8], [7.19, 6.99, 3.07], [1.67, 8.82, 9.14]]}}, "density": {"method": "The volume that VASP's r²SCAN+rVV10 gave after the learned potential's quench.", "known_error": "It was 4% from the measured density (root mean square) in 45 oxide glasses and dense films.", "g_per_cm3": 2.55}, "thermal_conductivity": {"method": "Calculated by the harmonic theory of Allen and Feldman, in r²SCAN+rVV10 without spin, by our plane-wave PAW DFT code. That relaxed the cell's atoms again at its volume, to 0.003 eV/Å, and found its force constants by perturbation theory, at 500 eV and Γ. They were interpolated to 4×4×4 wavevectors, with the long-ranged forces of the Born charges. A mode's diffusivity sums its couplings to the others by the heat flux, and we gave that sum's delta function a Gaussian's standard deviation of 1.9 meV, which is four spacings of the lower half of the modes. The modes have Bose–Einstein statistics, and the structure is frozen at every temperature. Anharmonicity, the long free paths of sound waves, any electrons' heat and a film's interfaces are left out.", "known_error": "It usually reads low, and it failed its check on films. For about 55 bulk oxide glasses at room temperature, it gave a median 0.8 of the measured value, and 0.65 to 1.1 for eight in ten. About a quarter of those were measured as diffusivities, which we multiplied by our own heat capacities. For 19 oxide and nitride films the median was 0.8 too, but that range was 0.5 to 1.6, and it predicted the changes between one laboratory's films no better than assuming none. In–Zn and In–Ga–Zn oxides read 0.45 to 0.75, and no oxide of Hf or Zr could be checked. Other temperatures are nearly unchecked, and the cold values can be much lower still, as Si₃N₄'s was at 100 K.", "at_300_k_w_per_m_k": 0.924, "along_x_y_and_z_at_300_k_w_per_m_k": [0.858, 0.908, 1.01], "by_temperature_w_per_m_k": {"100 K": 0.384, "150 K": 0.579, "200 K": 0.726, "250 K": 0.838, "300 K": 0.924, "400 K": 1.04, "500 K": 1.12, "600 K": 1.17}}, "dielectric_response": {"method": "Perturbation theory in r²SCAN+rVV10 by our DFT code, on a shifted 2×2×2 mesh, with the ions' part from the harmonic modes at Γ. One soft mode can dominate that part in a cell.", "known_error": "These weren't themselves checked against measurements. In 356 oxide cells both constants were a median 2% above those of a method in VASP, whose static constant erred by about 25% against measured oxides. That one was 1.6 to 1.8 times too high for five of nine films with much La or Zr, and only 0.4 to 0.6 of the four highest measured constants, those of Nb₂O₅, SrTa₂O₆, LaLuO₃ and a bismuth borate.", "electronic_dielectric_constant": 2.92, "static_dielectric_constant": 5.62, "mean_born_charges_e": {"B": 2.01, "N": -2.09, "O": -1.74, "Si": 3.25}}, "run_times": ["r²SCAN+rVV10 relaxation, perturbation theory with a field and Allen–Feldman sums in our DFT code (101 atoms): 336 s on 16 vCPUs (AMD EPYC)."]}